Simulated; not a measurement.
{"material": "amorphous Ge₉Se₆₇S₂₄", "nominal_atomic_percent": {"Ge": 9.0, "S": 24.0, "Se": 67.0}, "how_its_cells_were_made": "A learned potential (a NEP) cooled 6 melts of about 100 atoms (starting temperature 1200 K) at 0.7 K/ps, under 0.3 GPa, and another, PET-MAD, annealed them. VASP, in r²SCAN+rVV10 without spin, then relaxed each glass's atoms and volume at 0 K. The melts were cooled under a load, which was chosen to bring six trial glasses near their measured densities. So fast a quench leaves more disorder than a real glass has, and the composition may really crystallise or unmix.", "cell": "Number 5 of 6. One cell's values scatter about the glass's.", "atoms_in_the_cell": {"Ge": 9, "S": 24, "Se": 67}, "structure": {"method": "A learned potential's quench, last relaxed in r²SCAN+rVV10 by our DFT code.", "cubic_cell_side_angstrom": 14.462, "positions_angstrom": {"Ge": [[3.05, 11.64, 1.3], [1.35, 1.73, 7.64], [3.97, 0.45, 0.08], [3.94, 7.83, 11.19], [8.74, 0.57, 5.56], [10.08, 14.03, 2.41], [7.2, 13.41, 8.16], [2.99, 9.09, 14.22], [9.27, 2.09, 8.63]], "S": [[13.26, 14.22, 12.36], [0.19, 1.75, 4.24], [11.83, 9.85, 5.45], [4.48, 10.76, 14.26], [1.62, 9.9, 1.35], [0.97, 3.91, 10.61], [9.01, 14.36, 9.13], [6.5, 6.82, 7.9], [2.19, 0.07, 11.6], [14.39, 5.23, 1.13], [8.56, 13.82, 13.16], [1.88, 10.86, 6.26], [4.16, 11.83, 3.25], [4.81, 13.77, 3.09], [5.35, 13.35, 9.5], [0.79, 3.85, 7.25], [0.04, 3.18, 1.32], [13.19, 1.78, 12.72], [3.89, 7.11, 0.24], [8.94, 5.38, 12.47], [13.66, 9.64, 4.45], [7.31, 5.89, 0.97], [1.54, 8.96, 6.62], [9.46, 2.5, 6.42]], "Se": [[13.85, 6.88, 9.26], [12.47, 1.93, 4.89], [10.95, 8.53, 10.7], [9.06, 12.24, 1.19], [8.58, 11.37, 10.65], [7.48, 1.21, 12.4], [12.41, 0.82, 8.32], [7.67, 3.65, 9.45], [7.85, 2.57, 14.24], [9.29, 8.85, 0.83], [2.92, 4.56, 11.36], [3.59, 6.07, 9.64], [9.81, 3.71, 13.64], [3.66, 1.73, 8.14], [0.02, 0.74, 9.36], [1.97, 8.77, 12.1], [13.54, 9.0, 13.46], [10.83, 5.61, 4.78], [5.22, 2.68, 4.02], [8.67, 9.03, 10.9], [3.38, 5.88, 5.9], [11.53, 1.1, 1.28], [13.94, 5.46, 11.15], [11.45, 2.77, 2.99], [8.11, 4.7, 2.66], [6.48, 9.59, 4.69], [10.32, 13.3, 6.06], [3.27, 3.02, 2.75], [11.84, 6.37, 8.17], [7.86, 11.16, 7.69], [12.01, 9.6, 7.61], [7.3, 12.15, 12.51], [5.34, 7.26, 13.04], [6.53, 0.17, 6.29], [7.15, 8.0, 1.48], [12.26, 5.88, 1.22], [11.99, 7.0, 3.25], [12.25, 11.84, 8.54], [11.37, 2.62, 9.59], [1.43, 11.64, 9.55], [0.32, 11.45, 4.52], [11.77, 13.16, 13.61], [2.01, 13.68, 0.68], [1.71, 4.28, 5.28], [13.02, 12.17, 0.95], [9.76, 10.37, 2.55], [11.79, 7.66, 12.74], [12.31, 4.82, 6.39], [2.68, 7.85, 4.93], [7.92, 7.71, 4.75], [0.88, 0.32, 5.73], [11.45, 12.95, 4.01], [0.59, 2.38, 13.8], [3.87, 13.81, 7.97], [3.86, 2.8, 0.48], [12.36, 9.96, 0.84], [6.35, 4.74, 4.22], [2.22, 12.27, 11.62], [8.0, 11.24, 5.31], [13.63, 11.2, 10.26], [5.25, 9.47, 10.06], [8.31, 0.85, 3.29], [4.27, 0.55, 12.16], [5.88, 13.94, 1.14], [5.03, 8.47, 7.95], [8.38, 7.61, 7.07], [9.32, 5.11, 10.32]]}}, "density": {"method": "The volume that VASP's r²SCAN+rVV10 gave after the learned potential's quench.", "known_error": "It was about 4% under the measured density in 32 chalcogenide glasses and films.", "g_per_cm3": 3.69}, "thermal_conductivity": {"method": "Calculated by the harmonic theory of Allen and Feldman, in r²SCAN+rVV10 without spin, by our plane-wave PAW DFT code. That relaxed the cell's atoms again at its volume, to 0.003 eV/Å, and found its force constants by perturbation theory, at 300 eV and Γ. They were interpolated to 4×4×4 wavevectors, with the long-ranged forces of the Born charges. A mode's diffusivity sums its couplings to the others by the heat flux, and we gave that sum's delta function a Gaussian's standard deviation of 0.4 meV, which is four spacings of the lower half of the modes. The modes have Bose–Einstein statistics, and the structure is frozen at every temperature. Anharmonicity, the long free paths of sound waves, any electrons' heat and a film's interfaces are left out.", "known_error": "It usually reads low, and it failed its check on changes. For about 35 chalcogenide glasses and films at room temperature, it gave a median of about 0.75 of the measured value, and 0.6 to 1.15 for eight in ten. Most bulk selenides read about 0.7, as did Ge₂Sb₂Te₅, the best-measured film, while one laboratory's films and two Te-rich glasses mostly read high. It followed the changes among bulk Ge–Ga–Se glasses, but among like tellurides it did worse than assuming none. Other temperatures are unchecked, and many such glasses soften or crystallise below 600 K.", "at_300_k_w_per_m_k": 0.122, "along_x_y_and_z_at_300_k_w_per_m_k": [0.114, 0.123, 0.128], "by_temperature_w_per_m_k": {"100 K": 0.114, "150 K": 0.118, "200 K": 0.12, "250 K": 0.121, "300 K": 0.122, "400 K": 0.122, "500 K": 0.122, "600 K": 0.123}}, "dielectric_response": {"method": "Perturbation theory in r²SCAN+rVV10 by our DFT code, on one shifted k-point, with the ions' part from the harmonic modes at Γ. One soft mode can dominate that part in a cell.", "known_error": "These weren't checked against measurements, and defect levels in a quenched cell's gap can inflate them. In 99 chalcogenide cells the electronic constant was a median 6% above that of a method in VASP, and the static one 9%.", "electronic_dielectric_constant": 6.25, "static_dielectric_constant": 7.42, "mean_born_charges_e": {"Ge": 2.37, "S": -0.49, "Se": -0.14}}, "run_times": ["r²SCAN+rVV10 relaxation, perturbation theory with a field and Allen–Feldman sums in our DFT code (100 atoms): 928 s on 16 vCPUs (AMD EPYC)."]}